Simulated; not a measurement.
{"material": "amorphous Ti₀.₇Mg₀.₃O₁.₇ on Ge", "family": "amorphous insulators on silicon, germanium and other cubic channels", "design": {"channel": "Ge", "host": "Ti", "guest": "Mg", "share": 0.3, "nitrogen": 0}, "what": "one periodic stack of amorphous Ti₀.₇Mg₀.₃O₁.₇ and Ge(001), with two interfaces", "formula": "Mg15Ti35Ge88O101", "method": "A stack is periodic, with two abrupt interfaces on Ge(001), and has no native oxide, interlayer, hydrogen or fixed charge. The insulator has just enough extra anions to take the electrons of the faces' cut bonds. The insulator was melted and quenched between the faces by the learned potential PET-MAD, with every mass set to 25 u, under restraints that keep the channel whole, its back bonds free of anions, the anions apart and the film unpolarised. Then r²SCAN relaxed it for up to about eight steps at one k-point, with the channel's inner planes held, and lined up the two sides by the potentials at their atoms. The insulator's edges are medians over 6 cells of the glass alone, which PET-MAD quenched and r²SCAN relaxed. They are from PBE0 with 1/ε∞ of exact exchange, in one snapshot of PET-MAD's zero-point and 300 K vibrations. The channel's edges are HSE06's at r²SCAN's lattice, with the valence edge raised as spin–orbit coupling raises r²SCAN's. The code is our DFT code, but for the channel's lattice and spin–orbit shift and the glass's ε∞, which are VASP's.", "check_against_measurements": {"summary": "This method failed its check, against internal photoemission from one group on 12 channels and photoemission from seven groups on silicon. Between channels, a change in the insulator's conduction edge over the channel's valence edge was 0.68 eV off (root mean square), where 0.5 was allowed and predicting no change gives 0.70. A change of insulator was 0.69 eV off for electrons, against 0.64, and 0.87 for holes, against 0.92. Without silica, both were about twice as far off as predicting no change. Against internal photoemission, the conduction edges of insulators other than silica lay 0.5 eV too low on silicon, on average, and 0.5 eV too high on germanium. Barriers for holes were 0.7 eV too high on average, and Al₂O₃'s and HfO₂'s on silicon 0.9 to 2.3 eV too high. Nine of the alloy channels weren't compared, SiGe among them. The channel's gap, which the barrier for electrons subtracts, is unchecked, as are the density, the permittivity and the bonds.", "properties": {}}, "caveats": ["The potential feels no long-range field, and it sets where the ions near the interface end up, and so the interface's dipole. Melting eight pairs again in r²SCAN moved their mean barriers by up to 0.7 eV, and the standard errors leave that out.", "A stack has a gap if r²SCAN gives it over 0.3 eV at its one k-point. The others are averaged in, and the mean is unsound if they are the majority.", "By our own rule, a cell is partly crystallised if its cations' strongest Bragg peak is over half a perfect crystal's. Glassy ones have 0.15 to 0.4 of it, and some lie between.", "The hybrid's gaps of these glasses can miss those of real films by about 2 eV either way. Silica's is 9.9 eV against a measured 8.9 (Afanas'ev and Stesmans, 2000)."], "this_stack": {"electron_barrier_ev": 1.959, "hole_barrier_ev": 2.413, "r2scan_gap_at_one_k_point_ev": 0.539}, "mean_of_all_stacks": {"electron_barrier_ev": 1.511, "hole_barrier_ev": 2.858, "percent_with_a_gap": 100.0}, "partly_crystallised": false, "strongest_bragg_peak_of_the_cations": 0.207, "mean_atom_of_the_channel_faces": {"bonds_to_insulator_anions": 1.938, "bonds_to_insulator_cations": 0.0, "bonds_along_the_face": 0.0, "share_with_under_four_bonds": 0.062}, "largest_force_left_ev_angstrom": 0.116, "quench_ps": 14.7, "structure_from_learned_potential": {"lattice_angstrom": [[11.361, 0.0, 0.0], [0.0, 11.361, 0.0], [0.0, 0.0, 31.951]], "sites_fractional": [["Ge", 0.0126, 0.0257, 0.4372], ["Ge", 0.2262, 0.2299, 0.4512], ["Ge", 0.959, 0.4887, 0.4476], ["Ge", 0.2566, 0.7721, 0.4453], ["Ge", 0.4803, 0.9732, 0.4458], ["Ge", 0.7614, 0.2684, 0.4421], ["Ge", 0.5114, 0.5346, 0.4409], ["Ge", 0.7404, 0.7367, 0.4604], ["Ge", 0.1189, 0.3806, 0.4065], ["Ge", 0.3696, 0.1244, 0.4039], ["Ge", 0.1217, 0.8773, 0.3982], ["Ge", 0.369, 0.6376, 0.3973], ["Ge", 0.6178, 0.3804, 0.4006], ["Ge", 0.8707, 0.1342, 0.3959], ["Ge", 0.6342, 0.8658, 0.4042], ["Ge", 0.8576, 0.6313, 0.4015], ["Ge", 0.0052, 0.2569, 0.3561], ["Ge", 0.2517, 0.0011, 0.3559], ["Ge", 0.9958, 0.7451, 0.3571], ["Ge", 0.2468, 0.4983, 0.3582], ["Ge", 0.4962, 0.2474, 0.3581], ["Ge", 0.7461, 0.9981, 0.3569], ["Ge", 0.5032, 0.7558, 0.3555], ["Ge", 0.747, 0.4997, 0.3556], ["Ge", 0.125, 0.125, 0.3111], ["Ge", 0.375, 0.375, 0.3111], ["Ge", 0.125, 0.625, 0.3111], ["Ge", 0.375, 0.875, 0.3111], ["Ge", 0.625, 0.125, 0.3111], ["Ge", 0.875, 0.375, 0.3111], ["Ge", 0.625, 0.625, 0.3111], ["Ge", 0.875, 0.875, 0.3111], ["Ge", 0.0, 0.0, 0.2667], ["Ge", 0.25, 0.25, 0.2667], ["Ge", 0.0, 0.5, 0.2667], ["Ge", 0.25, 0.75, 0.2667], ["Ge", 0.5, 0.0, 0.2667], ["Ge", 0.75, 0.25, 0.2667], ["Ge", 0.5, 0.5, 0.2667], ["Ge", 0.75, 0.75, 0.2667], ["Ge", 0.125, 0.375, 0.2222], ["Ge", 0.375, 0.125, 0.2222], ["Ge", 0.125, 0.875, 0.2222], ["Ge", 0.375, 0.625, 0.2222], ["Ge", 0.625, 0.375, 0.2222], ["Ge", 0.875, 0.125, 0.2222], ["Ge", 0.625, 0.875, 0.2222], ["Ge", 0.875, 0.625, 0.2222], ["Ge", 0.0, 0.25, 0.1778], ["Ge", 0.25, 0.0, 0.1778], ["Ge", 0.0, 0.75, 0.1778], ["Ge", 0.25, 0.5, 0.1778], ["Ge", 0.5, 0.25, 0.1778], ["Ge", 0.75, 0.0, 0.1778], ["Ge", 0.5, 0.75, 0.1778], ["Ge", 0.75, 0.5, 0.1778], ["Ge", 0.125, 0.125, 0.1333], ["Ge", 0.375, 0.375, 0.1333], ["Ge", 0.125, 0.625, 0.1333], ["Ge", 0.375, 0.875, 0.1333], ["Ge", 0.625, 0.125, 0.1333], ["Ge", 0.875, 0.375, 0.1333], ["Ge", 0.625, 0.625, 0.1333], ["Ge", 0.875, 0.875, 0.1333], ["Ge", 0.9994, 0.0086, 0.0869], ["Ge", 0.2499, 0.2482, 0.0899], ["Ge", 0.0025, 0.5027, 0.0885], ["Ge", 0.252, 0.7492, 0.0858], ["Ge", 0.5034, 0.9995, 0.0894], ["Ge", 0.7534, 0.2445, 0.0873], ["Ge", 0.5006, 0.5071, 0.0871], ["Ge", 0.7512, 0.7474, 0.0879], ["Ge", 0.1319, 0.3775, 0.0462], ["Ge", 0.3749, 0.1228, 0.0478], ["Ge", 0.1384, 0.8951, 0.0448], ["Ge", 0.3816, 0.6301, 0.0371], ["Ge", 0.6331, 0.3792, 0.0467], ["Ge", 0.8791, 0.1295, 0.0366], ["Ge", 0.6292, 0.8771, 0.0447], ["Ge", 0.8871, 0.6336, 0.0431], ["Ge", 0.0062, 0.2755, 0.995], ["Ge", 0.2768, 0.9992, 0.9945], ["Ge", 0.9984, 0.788, 0.0032], ["Ge", 0.2731, 0.4729, 0.9974], ["Ge", 0.4868, 0.2638, 0.008], ["Ge", 0.7704, 0.9727, 0.996], ["Ge", 0.488, 0.7882, 0.9947], ["Ge", 0.7882, 0.476, 0.0039], ["O", 0.7581, 0.7051, 0.9171], ["O", 0.6422, 0.1146, 0.6567], ["O", 0.2795, 0.4105, 0.8082], ["O", 0.1998, 0.2353, 0.753], ["O", 0.3738, 0.163, 0.8223], ["O", 0.8785, 0.0075, 0.8065], ["O", 0.6648, 0.8851, 0.6064], ["O", 0.6966, 0.5121, 0.9622], ["O", 0.9851, 0.6145, 0.9154], ["O", 0.7038, 0.657, 0.556], ["Ti", 0.6287, 0.0225, 0.7063], ["Ti", 0.5739, 0.1187, 0.9202], ["O", 0.5925, 0.9819, 0.8807], ["O", 0.9893, 0.0936, 0.7406], ["Ti", 0.6739, 0.3087, 0.8466], ["O", 0.5075, 0.7133, 0.7089], ["O", 0.5141, 0.013, 0.499], ["O", 0.0416, 0.041, 0.5579], ["Ti", 0.5999, 0.6061, 0.685], ["Mg", 0.203, 0.2431, 0.6436], ["Mg", 0.5176, 0.1337, 0.7884], ["O", 0.9098, 0.3999, 0.9784], ["O", 0.2006, 0.2156, 0.8741], ["O", 0.1493, 0.372, 0.6087], ["O", 0.4736, 0.2592, 0.6258], ["O", 0.0856, 0.2819, 0.9473], ["O", 0.5736, 0.7621, 0.9491], ["O", 0.8328, 0.8055, 0.7516], ["Ti", 0.3618, 0.3135, 0.8422], ["O", 0.2922, 0.4994, 0.5528], ["O", 0.6985, 0.3525, 0.6438], ["Ti", 0.9905, 0.9557, 0.8495], ["Ti", 0.7179, 0.0336, 0.6052], ["O", 0.4987, 0.0444, 0.5788], ["O", 0.1414, 0.0173, 0.832], ["Mg", 0.3022, 0.0669, 0.8689], ["O", 0.5255, 0.3418, 0.8324], ["O", 0.8116, 0.3708, 0.818], ["O", 0.3746, 0.8648, 0.4643], ["Ti", 0.9192, 0.9619, 0.5349], ["O", 0.5479, 0.4551, 0.571], ["O", 0.6841, 0.1957, 0.5774], ["O", 0.2842, 0.1315, 0.6012], ["O", 0.083, 0.6297, 0.5848], ["O", 0.2936, 0.5866, 0.6394], ["O", 0.3378, 0.3809, 0.8951], ["Mg", 0.4366, 0.8966, 0.5418], ["Ti", 0.3288, 0.2677, 0.7191], ["O", 0.6874, 0.1751, 0.8136], ["O", 0.8122, 0.8764, 0.8717], ["Ti", 0.168, 0.0029, 0.5899], ["O", 0.8691, 0.6126, 0.8415], ["O", 0.2704, 0.3666, 0.6853], ["O", 0.3895, 0.8988, 0.9775], ["O", 0.2421, 0.7188, 0.7968], ["Ti", 0.0454, 0.2227, 0.8688], ["O", 0.5739, 0.1774, 0.9748], ["O", 0.8581, 0.0284, 0.63], ["O", 0.2916, 0.7799, 0.7032], ["O", 0.8977, 0.2242, 0.6764], ["Ti", 0.8892, 0.7122, 0.8842], ["Mg", 0.271, 0.2439, 0.9335], ["O", 0.1317, 0.8644, 0.6162], ["O", 0.1735, 0.5709, 0.8665], ["O", 0.4268, 0.1474, 0.9073], ["Ti", 0.3368, 0.547, 0.9016], ["O", 0.9377, 0.9569, 0.4784], ["O", 0.8856, 0.8746, 0.9789], ["O", 0.0949, 0.0944, 0.6466], ["O", 0.6437, 0.5218, 0.875], ["O", 0.6933, 0.9838, 0.9477], ["O", 0.8671, 0.366, 0.4634], ["O", 0.287, 0.2536, 0.5005], ["O", 0.3005, 0.5793, 0.7396], ["Ti", 0.1347, 0.7059, 0.9115], ["O", 0.9716, 0.0806, 0.8838], ["Ti", 0.0404, 0.7361, 0.6269], ["Mg", 0.0501, 0.6842, 0.526], ["Mg", 0.547, 0.8249, 0.6489], ["O", 0.119, 0.1179, 0.4612], ["O", 0.2067, 0.7133, 0.493], ["Mg", 0.3447, 0.9731, 0.7129], ["O", 0.4584, 0.7241, 0.5489], ["O", 0.7524, 0.639, 0.6955], ["O", 0.012, 0.2167, 0.8129], ["Ti", 0.5554, 0.5993, 0.8326], ["Ti", 0.5664, 0.62, 0.5732], ["O", 0.3619, 0.3409, 0.9821], ["Ti", 0.2009, 0.5101, 0.5984], ["O", 0.2043, 0.9945, 0.7547], ["Ti", 0.5886, 0.3981, 0.7499], ["O", 0.4953, 0.2423, 0.5333], ["O", 0.3263, 0.1407, 0.6827], ["O", 0.6699, 0.2311, 0.8959], ["O", 0.6797, 0.872, 0.6893], ["Ti", 0.964, 0.0706, 0.674], ["O", 0.499, 0.0552, 0.7329], ["O", 0.6243, 0.6272, 0.4596], ["O", 0.341, 0.9095, 0.8456], ["O", 0.0463, 0.8573, 0.7934], ["O", 0.5813, 0.7559, 0.8639], ["Ti", 0.2285, 0.8851, 0.8003], ["Ti", 0.3829, 0.7192, 0.751], ["Mg", 0.0405, 0.4522, 0.9303], ["O", 0.948, 0.9112, 0.6974], ["O", 0.474, 0.2862, 0.7508], ["Ti", 0.9401, 0.9203, 0.7586], ["Mg", 0.8419, 0.189, 0.7785], ["Ti", 0.8158, 0.7881, 0.6945], ["O", 0.4459, 0.958, 0.6582], ["O", 0.8829, 0.7571, 0.6371], ["Mg", 0.3409, 0.6301, 0.5188], ["O", 0.465, 0.5578, 0.9353], ["O", 0.2889, 0.7096, 0.9114], ["Mg", 0.3484, 0.1305, 0.5412], ["Mg", 0.721, 0.0066, 0.8347], ["O", 0.2322, 0.0759, 0.9514], ["O", 0.767, 0.0097, 0.5469], ["O", 0.9897, 0.3805, 0.8764], ["O", 0.9359, 0.8091, 0.5504], ["O", 0.7292, 0.3282, 0.7342], ["Ti", 0.2376, 0.6341, 0.6889], ["Ti", 0.5974, 0.3222, 0.601], ["O", 0.5019, 0.7174, 0.7934], ["O", 0.608, 0.5196, 0.786], ["O", 0.205, 0.5124, 0.9492], ["O", 0.6942, 0.1907, 0.4833], ["O", 0.4269, 0.5062, 0.4852], ["Ti", 0.4294, 0.0989, 0.6296], ["O", 0.2763, 0.9653, 0.5497], ["O", 0.0829, 0.6615, 0.6743], ["O", 0.0543, 0.5063, 0.7958], ["Ti", 0.6094, 0.1375, 0.528], ["O", 0.5847, 0.9606, 0.8008], ["Mg", 0.396, 0.3832, 0.526], ["Ti", 0.1185, 0.1231, 0.7753], ["Ti", 0.6723, 0.8544, 0.9057], ["O", 0.545, 0.4654, 0.7016], ["Ti", 0.9338, 0.4675, 0.831], ["Ti", 0.7469, 0.2458, 0.6844], ["Ti", 0.2035, 0.554, 0.8113], ["Mg", 0.7898, 0.7754, 0.5853], ["O", 0.5713, 0.6578, 0.6305], ["O", 0.1036, 0.7556, 0.9649], ["O", 0.0377, 0.813, 0.879], ["O", 0.7482, 0.1032, 0.7287], ["O", 0.3777, 0.8791, 0.7703], ["O", 0.9975, 0.5592, 0.4921], ["Ti", 0.6197, 0.5984, 0.925], ["O", 0.4074, 0.569, 0.8487], ["Ti", 0.4894, 0.8599, 0.8244]]}, "structure_after_r2scan": {"lattice_angstrom": [[11.361, 0.0, 0.0], [0.0, 11.361, 0.0], [0.0, 0.0, 31.951]], "sites_fractional": [["Ge", 0.0126, 0.0221, 0.4374], ["Ge", 0.2268, 0.2202, 0.4525], ["Ge", 0.9589, 0.4862, 0.4481], ["Ge", 0.2581, 0.7681, 0.4454], ["Ge", 0.4832, 0.9645, 0.4452], ["Ge", 0.7634, 0.2673, 0.4406], ["Ge", 0.5076, 0.5248, 0.4402], ["Ge", 0.732, 0.7212, 0.4692], ["Ge", 0.1214, 0.3771, 0.406], ["Ge", 0.3722, 0.12, 0.4029], ["Ge", 0.1226, 0.8749, 0.399], ["Ge", 0.3698, 0.6343, 0.3975], ["Ge", 0.6187, 0.3773, 0.3999], ["Ge", 0.8723, 0.1308, 0.396], ["Ge", 0.6417, 0.8574, 0.4033], ["Ge", 0.8547, 0.6362, 0.4015], ["Ge", 0.0047, 0.2557, 0.3562], ["Ge", 0.2509, 0.9991, 0.356], ["Ge", 0.9954, 0.7446, 0.3569], ["Ge", 0.2464, 0.498, 0.3575], ["Ge", 0.4965, 0.2465, 0.3572], ["Ge", 0.7457, 0.9967, 0.3564], ["Ge", 0.5033, 0.7552, 0.3559], ["Ge", 0.7482, 0.5005, 0.3561], ["Ge", 0.125, 0.125, 0.3111], ["Ge", 0.375, 0.375, 0.3111], ["Ge", 0.125, 0.625, 0.3111], ["Ge", 0.375, 0.875, 0.3111], ["Ge", 0.625, 0.125, 0.3111], ["Ge", 0.875, 0.375, 0.3111], ["Ge", 0.625, 0.625, 0.3111], ["Ge", 0.875, 0.875, 0.3111], ["Ge", 0.0, 0.0, 0.2667], ["Ge", 0.25, 0.25, 0.2667], ["Ge", 0.0, 0.5, 0.2667], ["Ge", 0.25, 0.75, 0.2667], ["Ge", 0.5, 0.0, 0.2667], ["Ge", 0.75, 0.25, 0.2667], ["Ge", 0.5, 0.5, 0.2667], ["Ge", 0.75, 0.75, 0.2667], ["Ge", 0.125, 0.375, 0.2222], ["Ge", 0.375, 0.125, 0.2222], ["Ge", 0.125, 0.875, 0.2222], ["Ge", 0.375, 0.625, 0.2222], ["Ge", 0.625, 0.375, 0.2222], ["Ge", 0.875, 0.125, 0.2222], ["Ge", 0.625, 0.875, 0.2222], ["Ge", 0.875, 0.625, 0.2222], ["Ge", 0.0, 0.25, 0.1778], ["Ge", 0.25, 0.0, 0.1778], ["Ge", 0.0, 0.75, 0.1778], ["Ge", 0.25, 0.5, 0.1778], ["Ge", 0.5, 0.25, 0.1778], ["Ge", 0.75, 0.0, 0.1778], ["Ge", 0.5, 0.75, 0.1778], ["Ge", 0.75, 0.5, 0.1778], ["Ge", 0.125, 0.125, 0.1333], ["Ge", 0.375, 0.375, 0.1333], ["Ge", 0.125, 0.625, 0.1333], ["Ge", 0.375, 0.875, 0.1333], ["Ge", 0.625, 0.125, 0.1333], ["Ge", 0.875, 0.375, 0.1333], ["Ge", 0.625, 0.625, 0.1333], ["Ge", 0.875, 0.875, 0.1333], ["Ge", 0.9993, 0.0062, 0.0875], ["Ge", 0.2496, 0.2477, 0.091], ["Ge", 0.0014, 0.5018, 0.0891], ["Ge", 0.2527, 0.7455, 0.0868], ["Ge", 0.5042, 0.9978, 0.0904], ["Ge", 0.7526, 0.2429, 0.0876], ["Ge", 0.5014, 0.5043, 0.0872], ["Ge", 0.7514, 0.7459, 0.0884], ["Ge", 0.1272, 0.373, 0.0473], ["Ge", 0.373, 0.1191, 0.0497], ["Ge", 0.1341, 0.8862, 0.0464], ["Ge", 0.3782, 0.6229, 0.037], ["Ge", 0.628, 0.3721, 0.046], ["Ge", 0.8754, 0.1241, 0.0365], ["Ge", 0.6239, 0.8708, 0.0454], ["Ge", 0.8822, 0.6274, 0.0428], ["Ge", 0.9994, 0.2737, 0.9968], ["Ge", 0.272, 0.9922, 0.9991], ["Ge", 0.9935, 0.7811, 0.0044], ["Ge", 0.2665, 0.4654, 0.9986], ["Ge", 0.4798, 0.2574, 0.0076], ["Ge", 0.7642, 0.9652, 0.9977], ["Ge", 0.4821, 0.7816, 0.996], ["Ge", 0.7798, 0.4719, 0.0042], ["O", 0.7446, 0.6932, 0.917], ["O", 0.6332, 0.0987, 0.6539], ["O", 0.2618, 0.3953, 0.8092], ["O", 0.1866, 0.2199, 0.747], ["O", 0.3458, 0.1442, 0.8178], ["O", 0.8625, 0.9944, 0.8041], ["O", 0.6609, 0.8657, 0.6011], ["O", 0.6853, 0.5062, 0.9628], ["O", 0.9715, 0.6025, 0.9162], ["O", 0.7013, 0.6413, 0.549], ["Ti", 0.6167, 0.002, 0.703], ["Ti", 0.5583, 0.1073, 0.9185], ["O", 0.5854, 0.9699, 0.8821], ["O", 0.9881, 0.0718, 0.7366], ["Ti", 0.6491, 0.2983, 0.8452], ["O", 0.5124, 0.6978, 0.702], ["O", 0.5169, 0.0052, 0.4981], ["O", 0.0351, 0.0323, 0.5563], ["Ti", 0.602, 0.5834, 0.6789], ["Mg", 0.1958, 0.2259, 0.6406], ["Mg", 0.498, 0.1138, 0.7885], ["O", 0.9012, 0.3942, 0.9798], ["O", 0.1894, 0.1939, 0.8752], ["O", 0.1378, 0.3587, 0.6084], ["O", 0.4647, 0.242, 0.6233], ["O", 0.0785, 0.2761, 0.9496], ["O", 0.5631, 0.7533, 0.9494], ["O", 0.8228, 0.7869, 0.749], ["Ti", 0.3323, 0.2904, 0.8438], ["O", 0.2831, 0.4808, 0.5503], ["O", 0.6843, 0.3369, 0.6415], ["Ti", 0.9796, 0.9381, 0.8464], ["Ti", 0.7108, 0.0157, 0.6027], ["O", 0.4893, 0.0244, 0.5786], ["O", 0.1346, 0.989, 0.8328], ["Mg", 0.2897, 0.0443, 0.8653], ["O", 0.4942, 0.3137, 0.8402], ["O", 0.8031, 0.3418, 0.8165], ["O", 0.3779, 0.8586, 0.465], ["Ti", 0.9124, 0.9545, 0.5334], ["O", 0.5396, 0.4411, 0.5681], ["O", 0.683, 0.1796, 0.5771], ["O", 0.2791, 0.1138, 0.6002], ["O", 0.0752, 0.6181, 0.5829], ["O", 0.2839, 0.5725, 0.6352], ["O", 0.3118, 0.3684, 0.8966], ["Mg", 0.4309, 0.8809, 0.538], ["Ti", 0.3232, 0.2448, 0.7164], ["O", 0.6611, 0.163, 0.811], ["O", 0.7984, 0.8616, 0.8711], ["Ti", 0.1638, 0.9889, 0.5867], ["O", 0.8494, 0.5907, 0.8425], ["O", 0.2735, 0.3431, 0.6812], ["O", 0.384, 0.8936, 0.9804], ["O", 0.2209, 0.6951, 0.7969], ["Ti", 0.0338, 0.2043, 0.8663], ["O", 0.5568, 0.167, 0.9727], ["O", 0.8519, 0.0085, 0.6259], ["O", 0.2942, 0.7691, 0.6979], ["O", 0.8885, 0.2049, 0.6727], ["Ti", 0.8744, 0.6951, 0.8835], ["Mg", 0.2561, 0.23, 0.9346], ["O", 0.1278, 0.8509, 0.6133], ["O", 0.1554, 0.552, 0.8695], ["O", 0.4113, 0.1311, 0.9038], ["Ti", 0.3228, 0.533, 0.9028], ["O", 0.9338, 0.9504, 0.4774], ["O", 0.878, 0.8662, 0.982], ["O", 0.0877, 0.0781, 0.6444], ["O", 0.6288, 0.5003, 0.8764], ["O", 0.6894, 0.9721, 0.9487], ["O", 0.8635, 0.3681, 0.463], ["O", 0.2921, 0.2389, 0.5011], ["O", 0.3026, 0.567, 0.7321], ["Ti", 0.1197, 0.6952, 0.9115], ["O", 0.9584, 0.0645, 0.8806], ["Ti", 0.0345, 0.7233, 0.6251], ["Mg", 0.0494, 0.6832, 0.5251], ["Mg", 0.5482, 0.8061, 0.6448], ["O", 0.115, 0.1154, 0.4629], ["O", 0.2059, 0.7079, 0.4928], ["Mg", 0.3423, 0.9518, 0.7118], ["O", 0.4531, 0.7079, 0.5457], ["O", 0.7492, 0.6163, 0.6926], ["O", 0.0152, 0.1958, 0.8107], ["Ti", 0.5416, 0.5764, 0.8333], ["Ti", 0.5636, 0.6044, 0.5679], ["O", 0.3528, 0.3332, 0.9834], ["Ti", 0.1901, 0.495, 0.5953], ["O", 0.2073, 0.9762, 0.7549], ["Ti", 0.5821, 0.3747, 0.7474], ["O", 0.5005, 0.2296, 0.5353], ["O", 0.3225, 0.1157, 0.6811], ["O", 0.6574, 0.217, 0.8935], ["O", 0.6794, 0.8552, 0.6851], ["Ti", 0.9567, 0.0527, 0.6712], ["O", 0.4933, 0.0329, 0.7338], ["O", 0.6166, 0.6191, 0.4609], ["O", 0.3338, 0.8859, 0.8424], ["O", 0.0325, 0.8481, 0.7897], ["O", 0.5651, 0.7321, 0.8624], ["Ti", 0.2184, 0.8606, 0.7983], ["Ti", 0.3933, 0.6964, 0.7432], ["Mg", 0.035, 0.4404, 0.928], ["O", 0.9369, 0.8939, 0.6946], ["O", 0.4666, 0.2658, 0.7496], ["Ti", 0.9233, 0.9096, 0.7561], ["Mg", 0.8092, 0.185, 0.7752], ["Ti", 0.8124, 0.7696, 0.6922], ["O", 0.4574, 0.9426, 0.6596], ["O", 0.8766, 0.7385, 0.6339], ["Mg", 0.3333, 0.612, 0.5167], ["O", 0.4511, 0.5462, 0.9367], ["O", 0.2741, 0.6972, 0.9101], ["Mg", 0.3548, 0.1156, 0.5418], ["Mg", 0.7069, 0.9941, 0.8341], ["O", 0.2218, 0.0711, 0.9577], ["O", 0.7568, 0.0016, 0.543], ["O", 0.978, 0.3608, 0.8758], ["O", 0.9286, 0.8016, 0.5482], ["O", 0.7223, 0.3033, 0.7314], ["Ti", 0.2323, 0.6272, 0.6843], ["Ti", 0.5871, 0.3042, 0.5972], ["O", 0.5022, 0.6819, 0.7885], ["O", 0.5996, 0.4665, 0.793], ["O", 0.1944, 0.5069, 0.9516], ["O", 0.6976, 0.1882, 0.4822], ["O", 0.4221, 0.4908, 0.4837], ["Ti", 0.4269, 0.0813, 0.6292], ["O", 0.2716, 0.9523, 0.5465], ["O", 0.0753, 0.6552, 0.6739], ["O", 0.0373, 0.4891, 0.7969], ["Ti", 0.6181, 0.1258, 0.5254], ["O", 0.571, 0.9377, 0.8024], ["Mg", 0.3982, 0.3692, 0.5258], ["Ti", 0.1142, 0.1055, 0.7718], ["Ti", 0.6648, 0.8467, 0.9076], ["O", 0.5383, 0.4538, 0.7018], ["Ti", 0.9166, 0.4468, 0.8308], ["Ti", 0.7376, 0.2258, 0.68], ["Ti", 0.1842, 0.5381, 0.8143], ["Mg", 0.7856, 0.7549, 0.5821], ["O", 0.5761, 0.6404, 0.6246], ["O", 0.0929, 0.7541, 0.9637], ["O", 0.0216, 0.7957, 0.8766], ["O", 0.7408, 0.0796, 0.725], ["O", 0.3728, 0.8449, 0.7682], ["O", 0.9937, 0.5571, 0.4926], ["Ti", 0.6054, 0.5871, 0.9247], ["O", 0.3931, 0.5546, 0.8496], ["Ti", 0.4778, 0.8286, 0.8207]]}, "definitions": "The barrier for holes is the channel's valence edge less the insulator's, and that for electrons is the insulator's conduction edge less the channel's. By our own rule, the glass's valence edge passes over one filled level for every 20 anions, which in oxides usually puts it 0.2 to 0.7 eV under the highest, and with nitrogen can put it further. Its conduction edge passes over up to as many empty levels that are spread over fewer than ten atoms.", "run_times": ["r²SCAN and HSE06 on the channel's crystal in our DFT code (8 atoms): 44 s on 16 vCPUs (Intel Xeon).", "melt, quench and vibrations of the glass with PET-MAD, 6 runs (108 atoms): 1,388 to 2,891 s each on 4 vCPUs (AMD EPYC, Intel Xeon).", "r²SCAN relaxation of the glass in our DFT code, 6 runs (108 atoms): 123 to 564 s each on 16 vCPUs (AMD EPYC).", "levels of the glass in our DFT code, once with HSE06 and twice with dielectric-dependent PBE0, 6 runs (108 atoms): 455 to 733 s each on 16 vCPUs (AMD EPYC, Intel Xeon).", "melt and quench of the insulator on the channel with PET-MAD, 10 runs (239 atoms): 618 to 2,309 s each on 16 vCPUs (AMD EPYC, Intel Xeon).", "r²SCAN relaxation of the stack in our DFT code, 10 runs (239 atoms): 233 to 560 s each on 16 vCPUs (AMD EPYC, Intel Xeon)."]}